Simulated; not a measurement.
{"formula": "CsBiCuTe3", "space_group": "P2_1/m", "property": "plasma frequency and Fermi velocity", "method": {"name": "r²SCAN+rVV10", "program": "The DFT code and BoltzTraP2 26.3.1", "known_error": "In our tests on 28 metals, its plasma frequencies missed the measured ones by 13% in the median and were mostly too high, most of all in the magnets Fe and FeSn, at 1.7 and 2.6 times the measured."}, "notes": ["BoltzTraP2 interpolated the bands from 1024 irreducible k-points. The sums over the Fermi surface are at 300 K, without spin–orbit coupling. The plasma frequency is Drude's, unscreened. All electrons are taken to have one mean free path λ, which isn't calculated. Correlations that make electrons heavier are left out."], "structure": {"cell": {"a": 10.432, "b": 4.316, "c": 10.66, "beta": 113.71}, "sites": [["Cs", "2e", 0.2374, 0.25, 0.2142], ["Bi", "2e", 0.138, 0.25, 0.6745], ["Cu", "2e", 0.5743, 0.25, 0.0705], ["Te", "2e", 0.4683, 0.25, 0.8088], ["Te", "2e", 0.8197, 0.25, 0.5174], ["Te", "2e", 0.8402, 0.25, 0.1095]], "relaxed_in": "r²SCAN+rVV10", "starting_structure": "a calculated one from the Alexandria database"}, "values": {"plasma_frequency_eV": 1.7, "rms_fermi_velocity_1e5_m_per_s": 2.91, "resistivity_times_mean_free_path_1e-16_ohm_m2": 54.0, "lowest_plasma_frequency_eV": 0.29, "highest_plasma_frequency_eV": 2.3, "resistivity_times_mean_free_path_along_best_axis_1e-16_ohm_m2": 32.6, "resistivity_times_mean_free_path_along_worst_axis_1e-16_ohm_m2": null}, "ground_state": {"method": "r²SCAN+rVV10", "program": "dft", "energy_above_hull_meV_per_atom": 59, "magnetic_order": "none"}, "notes_on_the_results": {"notes": ["The plasma frequency is 2.30 eV along [101], 1.82 along b and 0.29 along [10−1], with a root mean square of 1.70. On their own k-mesh, these sums have 0.48 states per eV and atom at the Fermi level.", "The resistivity times λ is 32.6 × 10⁻¹⁶ Ω m² along [101], 41.2 along b and 1500 along [10−1], with a harmonic mean of 54.0. A product of over 999 isn't given as a value, since it is only rough, and the k-mesh's noise can make it far too low."]}, "run_times": {"this_property": ["r²SCAN+rVV10 single point with band energies, 7 runs (12 atoms, 120 k-points): from 23 s (bands at 52 k-points) to 2.5 min (bands at 1,024 k-points) on 16 vCPUs (Intel Xeon), summing to 7.2 min.", "BoltzTraP2, band interpolation and Boltzmann transport, 4 runs (12 atoms, 7 bands): from 3 s (52 irreducible k-points) to 7 s (1,024 irreducible k-points) on 4 vCPUs (AMD EPYC), summing to 17 s.", "Together these used 1.9 vCPU-hours."]}}